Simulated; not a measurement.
{"formula": "ScZrGe2", "space_group": "P2/c", "property": "relaxed structure and formation energy", "method": {"name": "r²SCAN", "program": "dft", "known_error": "On alloys and other crystals with few anions or none in our tests, it missed measured formation enthalpies by 0.05 eV per atom and volumes by 1.5% on average. Its competing phases and elements may have used any of our builds. Put on one zero, their energies agreed within 0.13 meV per atom in nine of ten, but about one magnetic run in fifty ended in another state."}, "notes": ["A learned potential took the relaxation's first steps, and DFT finished it. No distortion of lower symmetry was looked for, except any that an order of spins or orbitals brings, so the crystal may be unstable against one.", "The hull is built from a list of measured and predicted phases of these elements, in the same method. Most of those were relaxed by a learned potential and then loosely by DFT, which in a few left the potential's cell as it was.", "In our tests the cohesive energies of 22 transition metals missed by 0.4 eV per atom on average, and a compound carries its elements' errors in proportion.", "The states at the Fermi level are averaged over about 0.1 eV.", "A label such as Ge1 counts that element's sites, in the structure's order.", "The formation energy is relative to hcp Sc (ferromagnetic in r²SCAN, unlike the real metal; the moments lower that metal by about 40 meV per Sc atom), ω-Zr (lower in r²SCAN than its usual form) and diamond Ge.", "Our list of phases has no other structure of this formula, so none was compared."], "values": {"formation_energy_eV_per_atom": -0.88, "energy_above_hull_meV_per_atom": 4, "cohesive_energy_eV_per_atom": 5.25, "band_gap_eV": 0.0, "states_at_fermi_level_per_eV_per_atom": 0.3, "unenhanced_sommerfeld_coefficient_mJ_per_K2_per_mol_of_atoms": 0.71, "density_g_per_cm3": 6.17, "volume_Å3_per_atom": 18.93, "magnetic_order": "none", "dimensions_of_bonding": 3, "is_polar": false, "nearest_neighbours_Å": {"Ge–Ge": 2.67, "Sc–Ge": 2.76, "Zr–Ge": 2.76}, "neighbours": {"Sc": "7 Ge (1 at 2.76, 4 at 2.77 and 2 at 3.01 Å), 3 Zr (1 at 3.39, 1 at 3.55 and 1 at 3.59 Å) and 3 Sc (1 at 3.40, 1 at 3.54 and 1 at 3.59 Å)", "Zr": "7 Ge at 2.76 to 3.03 Å, 3 Zr (1 at 3.35, 1 at 3.55 and 1 at 3.59 Å) and 3 Sc (1 at 3.39, 1 at 3.55 and 1 at 3.59 Å)", "Ge1": "2 Ge at 2.67 and 2.69 Å, 4 Zr (2 at 2.76, 1 at 2.77 and 1 at 3.03 Å) and 3 Sc (2 at 2.77 and 1 at 3.01 Å)", "Ge2": "2 Ge at 2.67 and 2.69 Å, 4 Sc (1 at 2.76, 2 at 2.77 and 1 at 3.01 Å) and 3 Zr (1 at 2.77, 1 at 2.78 and 1 at 3.02 Å)"}, "lowest_mixture_of_other_formulas": [{"formula": "ScGe", "space_group": "Cmcm", "share_of_atoms": 0.5, "formation_energy_eV_per_atom": -0.895, "structure_is_from": "the Materials Project"}, {"formula": "ZrGe", "space_group": "Pnma", "share_of_atoms": 0.5, "formation_energy_eV_per_atom": -0.875, "structure_is_from": "the Materials Project"}], "energy_above_that_mixture_meV_per_atom": 4}, "structure": {"cell": {"a": 5.459, "b": 5.464, "c": 10.525, "beta": 105.21}, "sites": [["Sc", "4g", 0.1959, 0.1263, 0.1372], ["Zr", "4g", 0.3099, 0.3782, 0.8635], ["Ge", "4g", 0.1683, 0.3744, 0.5919], ["Ge", "4g", 0.3278, 0.1227, 0.4089]], "relaxed_in": "r²SCAN", "before_relaxation": {"source": "a calculated one from the Alexandria database", "space_group": "P2/c", "cell": {"a": 5.485, "b": 5.489, "c": 10.556, "beta": 105.2}, "sites": [["Sc", "4g", 0.1957, 0.1267, 0.1371], ["Zr", "4g", 0.3097, 0.3776, 0.8635], ["Ge", "4g", 0.1684, 0.3739, 0.5918], ["Ge", "4g", 0.3278, 0.1231, 0.4085]]}}, "notes_on_the_results": {"notes": ["The relaxed crystal is itself among the listed phases, one from Alexandria.", "No lower state came from starting with parallel or opposed spins."]}, "run_times": {"relaxation_and_ground_state": ["The learned potential PET-MAD, first guess at the structure, which DFT may not use (16 atoms): 12 s on 4 vCPUs (AMD EPYC).", "r²SCAN single point, 2 runs (16 atoms): 16 s (112 k-points, light settings) and 23 s (36 k-points, spin-polarised) on 4 vCPUs (Intel Xeon).", "r²SCAN single point, 11 runs: from 5 s (16 atoms, 120 k-points, light settings) to 34 s (16 atoms, 112 k-points, spin-polarised, light settings) on 16 vCPUs, summing to 3.2 min.", "r²SCAN relaxation (16 atoms, 140 k-points, 5 steps): 17 s on 16 vCPUs (AMD EPYC).", "r²SCAN single point with band energies (16 atoms, 144 k-points, bands at 222 k-points): 18 s on 16 vCPUs (AMD EPYC).", "Together these used 63 vCPU-minutes."]}}